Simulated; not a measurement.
{"formula": "NbV2Mo6", "space_group": "P-1", "property": "plasma frequency and Fermi velocity", "method": {"name": "r²SCAN", "program": "The DFT code and BoltzTraP2 26.3.1", "known_error": "In our tests on 28 metals, its plasma frequencies missed the measured ones by 13% in the median and were mostly too high, most of all in the magnets Fe and FeSn, at 1.7 and 2.6 times the measured."}, "notes": ["BoltzTraP2 interpolated the bands from 6050 irreducible k-points. The sums over the Fermi surface are at 300 K, without spin–orbit coupling. The plasma frequency is Drude's, unscreened. All electrons are taken to have one mean free path λ, which isn't calculated. Correlations that make electrons heavier are left out."], "structure": {"cell": {"a": 2.731, "b": 6.77, "c": 7.673, "alpha": 100.85, "beta": 90.44, "gamma": 97.64}, "sites": [["Nb", "1a", 0, 0, 0], ["V", "2i", 0.3342, -0.0002, 0.66], ["Mo", "2i", 0.11, 0.3276, 0.5541], ["Mo", "2i", 0.222, 0.667, 0.1147], ["Mo", "2i", 0.4436, 0.3344, 0.2265]], "relaxed_in": "r²SCAN", "starting_structure": "a calculated one from the Alexandria database"}, "values": {"plasma_frequency_eV": 6.69, "rms_fermi_velocity_1e5_m_per_s": 7.0, "resistivity_times_mean_free_path_1e-16_ohm_m2": 8.18, "lowest_plasma_frequency_eV": 6.15, "highest_plasma_frequency_eV": 7.31, "resistivity_times_mean_free_path_along_best_axis_1e-16_ohm_m2": 6.95, "resistivity_times_mean_free_path_along_worst_axis_1e-16_ohm_m2": 9.58}, "ground_state": {"method": "r²SCAN", "program": "dft", "energy_above_hull_meV_per_atom": 54, "magnetic_order": "none"}, "notes_on_the_results": {"notes": ["The plasma frequency is 7.31 eV at 3° from a, 6.55 at 15° from c and 6.15 at 15° from the normal to the ac plane, with a root mean square of 6.69. On their own k-mesh, these sums have 0.54 states per eV and atom at the Fermi level.", "The resistivity times λ is 6.95 × 10⁻¹⁶ Ω m² at 5° from a, 8.45 at 14° from c and 9.58 at 14° from the normal to the ac plane, with a harmonic mean of 8.18."]}, "run_times": {"this_property": ["r²SCAN single point with band energies, 12 runs (9 atoms, 336 k-points): from 14 s (bands at 1,210 k-points) to 38 s (bands at 1,082 k-points) on 16 vCPUs (AMD EPYC), summing to 4.4 min.", "BoltzTraP2, band interpolation and Boltzmann transport, 3 runs (9 atoms): from 14 s (11 bands, 272 irreducible k-points) to 34 s (11 bands, 2,164 irreducible k-points) on 4 vCPUs (AMD EPYC), summing to 72 s.", "BoltzTraP2, band interpolation and Boltzmann transport (9 atoms, 11 bands, 6,050 irreducible k-points): 2.8 min on 32 vCPUs (AMD EPYC).", "Together these used 2.7 vCPU-hours."]}}